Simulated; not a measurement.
{"formula": "MnC2O4·2H2O", "space_group": "C2/c", "property": "surface energy and band edges", "of": {"face": "(2 0 -1)", "terminations": ["2 H, with O at 0.32 Å beneath it as cut", "MnC2O4, with 2 H at 0.25 Å beneath it as cut"]}, "method": {"name": "r²SCAN+U+rVV10 (U = 1.7 eV on Mn) on a slab, with HSE06 for the band edges that are marked so", "program": "dft", "known_error": "Magnets with a gap are untested, and on ten faces of other crystals ionisation energies were on average 0.8 eV too low in r²SCAN and 0.4 eV off in HSE06, and up to 1.7 and 1.1 too low. No slab in those tests had a U."}, "notes": ["The slab was started in the crystal's magnetic order, and no other was tried at the face.", "Layers, chains or molecules can stay where the learned potential left them, with forces under the limit, so the outer atoms' moves are unsure.", "The moments are sizes, for each element's outermost atoms, however deep those lie. Each is within a sphere whose radius is about 0.4 of its atom's shortest bond, so a change in that bond at the face changes the value by that alone.", "The cut breaks 2.3 Mn–O (2.20 Å) bonds per nm², besides 4.6 H···O (1.78 to 1.81 Å) hydrogen bonds, for the two new faces together.", "The slab's two sides differ, so its energy and stress are their means, and any pair of numbers is in the order of the terminations.", "With a U, the d or f electrons at a face may have several states, and no other was sought.", "The slab is bare and stoichiometric. A learned potential (PET-OMat) chose its cut and starting positions, from which r²SCAN+U+rVV10 relaxed it, with its middle held. A reconstruction may have been missed.", "The remaining notes are on the crystal's structure and ground state.", "In our tests on oxides of divalent Mn or Ni, the gap in r²SCAN with a U was mostly too narrow, by up to 1.8 eV.", "r²SCAN+U+rVV10 can choose the wrong magnetic order, or give one to a crystal that really has none."], "caution": "Some of these results are doubtful; see the notes after them.", "structure": {"cell": {"a": 11.062, "b": 5.664, "c": 9.366, "beta": 124.23}, "sites": [["Mn", "4e", 0, 0.0549, 0.25], ["H", "8f", 0.1774, 0.1636, 0.1474], ["H", "8f", 0.2236, 0.3822, 0.6508], ["C", "8f", 0.0513, 0.444, 0.8503], ["O", "8f", 0.0884, 0.3589, 0.4245], ["O", "8f", 0.0892, 0.2464, 0.9229], ["O", "8f", 0.1929, 0.0577, 0.2388]], "relaxed_in": "r²SCAN+U+rVV10 (U = 1.7 eV on Mn)", "starting_structure": "a measured one from the Crystallography Open Database", "slab": {"atoms": 156, "thickness_A": 16.6, "surface_cell": {"a": 8.25, "b": 11.33, "gamma": 110.1}}}, "values": {"mean_surface_energy_J_per_m2": 0.35, "ionisation_energy_eV": [5.07, 5.61], "electron_affinity_eV": [2.51, 3.05], "ionisation_energy_hse06_eV": [5.82, 6.34], "electron_affinity_hse06_eV": [2.01, 2.53], "mean_tensile_surface_stress_averaged_over_directions_N_per_m": 0.6, "outer_atoms_move_out_from_slab_middle_A": [{"H": {"least": -0.86, "greatest": 0.01}}, {"O": 0.19, "C": 0.19, "Mn": -0.09}], "moment_within_spheres_of_topmost_atoms_μB": [{"Mn": 4.26}, {"Mn": 4.21}], "their_moment_within_spheres_in_the_crystal_μB": [{"Mn": 4.28}, {"Mn": 4.28}]}, "ground_state": {"method": "r²SCAN+U+rVV10", "program": "dft", "energy_above_hull_meV_per_atom": 49, "magnetic_order": "antiferromagnetic"}, "notes_on_the_results": {"notes": ["Relaxing moves H atoms by up to 2.1 Å, so the values are of a face that has rearranged, and may no longer end as it was cut.", "Another cut of this face gives 0.35 J/m², as the mean of its two sides.", "Another cut of this face gives 0.43 J/m².", "The remaining notes are on the crystal's structure and ground state.", "Its volume ends 7% smaller than in the measured structure from which it began. The calculation leaves out thermal and zero-point expansion."]}, "run_times": {"this_property": ["The learned potential PET-OMat, first guess at the structure, which DFT may not use (52 atoms): 23 s on 4 vCPUs (AMD EPYC).", "The learned potential PET-OMat, screening and relaxations of candidate slabs, 6 runs: from 8 s (at most 96 atoms) to 13 min (at most 200 atoms, 8 faces) on 16 vCPUs, summing to 26 min.", "r²SCAN+U+rVV10 relaxation in a fixed cell, 12 runs (spin-polarised, cell with vacuum): from 79 s (104 atoms, 6 k-points, 13 steps) to 10 min (260 atoms, 4 k-points, 8 steps) on 16 vCPUs, summing to 36 min.", "r²SCAN+U+rVV10 single point, 23 runs (spin-polarised): from 10 s (52 atoms, 32 k-points) to 4.2 min (156 atoms, 8 k-points, cell with vacuum) on 16 vCPUs, summing to 33 min.", "r²SCAN+U+rVV10 single point with band energies, 7 runs (spin-polarised): from 14 s (52 atoms, 18 k-points, bands at 1 k-point) to 14 min (260 atoms, 4 k-points, bands at 14 k-points, cell with vacuum) on 16 vCPUs (Intel Xeon), summing to 39 min.", "HSE06 single point with band energies (52 atoms, 18 k-points, bands at 1 k-point, spin-polarised): 64 s on 16 vCPUs (AMD EPYC).", "HSE06 single point, 6 runs (4 k-points, spin-polarised, cell with vacuum): from 2.5 min (104 atoms) to 14 min (156 atoms) on 16 vCPUs, summing to 35 min.", "Together these used 45 vCPU-hours.", "These runs were for 6 cuts of its faces together."]}}